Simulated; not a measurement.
{"formula": "Ba2Sb2O2Se3", "space_group": "C2/m", "property": "dielectric response", "method": {"name": "r²SCAN perturbation theory for the field, and r²SCAN+rVV10 finite displacements for the vibrations, at 0 K", "program": "dft", "known_error": "In our tests against measurements, in r²SCAN, electronic permittivities of main-group and closed-shell compounds were typically 4% too high (65 crystals)."}, "notes": ["In our tests on crystals that have gaps under 1.5 eV and no Pb or Bi, the electronic permittivity was up to 40% off.", "The indices and the reflectance, at normal incidence, hold well below the gap and above the vibrations, and the polarisability is by Clausius and Mossotti's relation. A single permittivity is a mean over directions, and the single index and the reflectance follow from the mean electronic permittivity. The principal indices are listed lowest first, and the birefringence is their spread.", "Tensors have x along a and y in the plane of a and b, and a Born tensor is that of the atom at its site's listed position, with a row for each direction of the field. An element's sites are numbered in the structure's order.", "The listed frequencies are harmonic, at Γ and transverse, with each degenerate set given once, and a negative one is imaginary. Stability away from Γ wasn't calculated.", "The values leave out spin–orbit coupling.", "The remaining notes are on the crystal's structure and ground state.", "Without spin–orbit coupling, a narrow gap in r²SCAN+rVV10 of a compound of Sb, Te, Hg or Tl can be too wide as well as too narrow."], "caution": "Some of these results are doubtful; see the notes after them.", "structure": {"cell": {"a": 13.799, "b": 4.124, "c": 9.844, "beta": 124.41}, "sites": [["Ba", "4i", 0.0937, 0, 0.3903], ["Sb", "4i", 0.3129, 0, 0.8584], ["O", "4i", 0.3152, 0, 0.662], ["Se", "2a", 0, 0, 0], ["Se", "4i", 0.3586, 0, 0.2843]], "relaxed_in": "r²SCAN+rVV10", "starting_structure": "a guess, made by putting other elements into another crystal's structure, and relaxing or resizing it with learned potentials"}, "values": {"static_permittivity": null, "electronic_permittivity": 9.05, "ionic_permittivity": null, "refractive_index": 3.01, "principal_refractive_indices": [2.162, 3.114, 3.575], "birefringence": 1.413, "reflectance_below_the_gap": 0.251, "electronic_polarisability_Å3_per_formula_unit": 40.2, "static_permittivity_tensor": null, "electronic_permittivity_tensor": [[7.72, 0, 2.45], [0, 12.8, 0], [2.45, 0, 6.65]], "born_charges_e": [{"site": "Ba", "mean": 3.03, "tensor": [[2.84, 0, 0.64], [0, 2.83, 0], [-0.09, 0, 3.41]]}, {"site": "Sb", "mean": 4.77, "tensor": [[3.55, 0, 0.96], [0, 7.7, 0], [0.99, 0, 3.07]]}, {"site": "O", "mean": -2.56, "tensor": [[-2.28, 0, 0.33], [0, -2.48, 0], [0.77, 0, -2.93]]}, {"site": "Se1", "mean": -3.54, "tensor": [[-2.9, 0, -1.13], [0, -5.22, 0], [-1.59, 0, -2.5]]}, {"site": "Se2", "mean": -3.47, "tensor": [[-2.67, 0, -1.36], [0, -5.44, 0], [-0.88, 0, -2.3]]}], "infrared_active_frequencies_cm-1": [-33, 63, 81, 96, 120, 130, 131, 152, 156, 289, 298, 584], "permittivity_that_each_adds": null, "other_optical_frequencies_cm-1": [54, 73, 77, 85, 100, 105, 113, 143, 176, 289, 299, 618], "highest_polar_longitudinal_frequency_cm-1": 636}, "ground_state": {"method": "r²SCAN+rVV10", "program": "dft", "energy_above_hull_meV_per_atom": 0, "magnetic_order": "none"}, "notes_on_the_results": {"notes": ["The least direct gap is only 1.17 eV in r²SCAN+rVV10, whose gaps are usually too narrow, so the electronic permittivity and the figures that grow with it may be too large. In our tests r²SCAN's ε∞ was 7% above measurement in GaAs, but 29% in Cu₂O, whose band edge has d states.", "The static permittivity is too unsure to count as a result. A vibration at Γ is imaginary, at 33i cm⁻¹, so in r²SCAN+rVV10 the crystal would distort, unless zero-point motion or heat holds it. The ions' response holds only at a minimum. Moving the atoms along the vibration at 33i cm⁻¹ would lower the space group to C2. From the electrons and the real vibrations alone, the static permittivity would be 20.9 along b, and from 9.08 to 33.3 in the plane of a and c, with a mean of 21.1. That leaves out a polar vibration that came out imaginary or at zero, so a real crystal's value may be far higher for a field along that vibration's dipole.", "The lowest optical vibration's kinetic energy is 58% Sb and 41% Se, and the highest one's 90% O.", "By site, the lowest vibration's kinetic energy is 58% Sb, 25% Se2 and 16% Se1.", "The structure's symmetry forbids piezoelectricity."]}, "run_times": {"this_property": ["r²SCAN+rVV10 finite-difference Γ-point phonons with their ground state, 2 runs (9 atoms): 2.9 min (108 k-points) and 7.2 min (400 k-points) on 16 vCPUs (Intel Xeon).", "r²SCAN DFPT permittivity and Born charges with their ground state (9 atoms, 108 k-points, further k-points of its own for the field's response): 57 s on 16 vCPUs (AMD EPYC).", "Together these used 3.0 vCPU-hours."]}}